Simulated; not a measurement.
{"formula": "Rb3Ce2PuTe6", "space_group": "C2/m", "property": "Bader charges", "method": {"name": "r²SCAN+rVV10, with Bader's analysis of the density", "program": "our DFT code", "known_error": "In our tests on over 100 crystals, our DFT code's and VASP's mean charges of an element differed by 0.01 e in the median, and by about 0.3 e at most, in perchlorates, where our DFT code's match a calculation with all the electrons."}, "notes": ["A Bader charge is not an oxidation state: in a salt it's usually smaller, and in an alloy it also counts how the atoms share the space.", "Our own script averages the atoms' charges, and gives any maximum of the density on a bond between two like atoms of a non-metal or metalloid to those atoms.", "The values leave out spin–orbit coupling.", "The remaining notes are on the crystal's structure and ground state.", "r²SCAN leaves the 4f electron of trivalent Ce at the Fermi level, which can make an insulator a metal. A partly filled 4f shell has several states in r²SCAN, and a calculation can end in one that is up to 0.1 eV per atom above the lowest.", "A partly filled 5f shell has several states in r²SCAN, and a calculation can end in one that is up to 0.1 eV per atom above the lowest, with another gap and another ranking of the magnetic orders.", "Beside the open 4f shell of trivalent Ce, Eu or Yb, the gap in r²SCAN+rVV10 usually opens at the 4f levels, and was 4 to 8 times too narrow in our tests on five oxides.", "r²SCAN+rVV10 can choose the wrong magnetic order, or give one to a crystal that really has none."], "caution": "The crystal's structure or ground state is in some doubt; see the notes after the results.", "values": {"mean_charges_e": {"Rb": 0.78, "Ce": 1.72, "Pu": 1.64, "Te": -1.24}, "mean_basin_volumes_Å3": {"Rb": 30.1, "Ce": 23.1, "Pu": 23.8, "Te": 52.0}}, "structure": {"cell": {"a": 8.04, "b": 14.003, "c": 8.813, "beta": 107.84}, "sites": [["Rb", "2a", 0, 0, 0], ["Rb", "4g", 0, 0.3322, 0], ["Ce", "4h", 0, 0.1664, 0.5], ["Pu", "2d", 0, 0.5, 0.5], ["Te", "4i", 0.2397, 0, 0.7071], ["Te", "8j", 0.2331, 0.3348, 0.7064]], "relaxed_in": "r²SCAN+rVV10", "starting_structure": "a calculated one from the Alexandria database"}, "ground_state": {"method": "r²SCAN+rVV10", "program": "our DFT code", "energy_above_hull_meV_per_atom": 0, "magnetic_order": "ferrimagnetic", "kind_of_order_is_decided_in_this_method": false}, "notes_on_the_results": {"notes": ["The remaining notes are on the crystal's structure and ground state.", "The ground state's moments on plutonium are the spins alone, without the orbital moments that spin–orbit coupling brings. The real moments on plutonium, and their order, may be quite different, or they may vanish.", "The magnetic order is undecided, since the lowest states are too close to rank with confidence."]}, "run_times": {"this_property": ["Our DFT code, r²SCAN+rVV10 single point with Bader charges (12 atoms, 100 k-points, spin-polarised): 96 s on 16 vCPUs (AMD EPYC)."]}}